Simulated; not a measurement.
{"formula": "SrMgPt2Al2", "space_group": "P-3m1", "property": "orbital make-up of the electronic states", "method": {"name": "r²SCAN, with Löwdin's projections of the states", "program": "our DFT code", "known_error": "In our tests on 61 crystals, our DFT code and VASP agreed within 0.05 eV on a centre and 1 point on a share nine times in ten, but another choice of orbitals often changes a share by 10 to 60% of itself, and typically moves a centre by 0.1 eV, or by 0.3 for an early metal's d and 0.7 for a metal's p."}, "notes": ["Our DFT code projects the states on free atoms' orbitals, made orthogonal by Löwdin's method, and our own script averages over energy, so counts and shares are approximate.", "A shell's centre is the mean energy of the middle 80% of its filled states, over all its element's atoms, and its marks are the means around their 10% and 90% points. Its count includes its share of the bonds, so a formally empty shell has one too.", "Energies are from the Fermi level, and states are counted down to −12 eV, or −17 for Al 3p. A shell may have gaps between its marks, so its centre is a mean and needn't be a level. Weight in a distant band can pull a mark far out, and the centre too.", "Densities of states are of both spins, and are converged to about 5%, except beside narrow peaks and in dips. Those at the Fermi level are averaged over about 0.1 eV, so beside a steep edge they take in its tail.", "The rest of the states lies in shells that aren't named, such as most elements' outer s, or in no orbital, as between the atoms. Most metals' empty p shells aren't projected on, so their neighbours' counts and shares take in part of that weight.", "The empty d shell of Sr is projected on for the shares, and not for the counts.", "The d shell of Sr is wide enough to take in part of the neighbours' states, so its weight at the Fermi level can be too high.", "These states are calculated without spin–orbit coupling, which would split Pt 5d."], "structure": {"cell": {"a": 4.393, "c": 7.331}, "sites": [["Sr", "1a", 0, 0, 0], ["Mg", "1b", 0, 0, 0.5], ["Pt", "2d", "1/3", "2/3", 0.317], ["Al", "2d", "1/3", "2/3", 0.6741]], "relaxed_in": "r²SCAN", "starting_structure": "a calculated one from the Alexandria database"}, "values": {"filled_shells": {"Pt 5d": {"electrons_per_atom": 9.2, "centre_eV": -3.66, "lower_mark_eV": -5.1, "upper_mark_eV": -2.4}, "Al 3p": {"electrons_per_atom": 2.5, "centre_eV": -3.16, "lower_mark_eV": -6.5, "upper_mark_eV": -0.4}}, "states_at_the_fermi_level_per_eV_per_atom": 0.45, "mean_states_per_eV_per_atom_in_ranges_from_the_fermi_level": {"−1.5 to 0 eV": 0.36, "−0.3 to 0 eV": 0.43, "0 to 0.3 eV": 0.45, "0 to 1.5 eV": 0.39}, "shares_at_the_fermi_level_percent": {"Al 3p": 49, "Pt 5d": 18, "Sr 4d": 15, "the rest": 19}, "states_at_the_fermi_level_per_eV_per_atom_of_its_element": {"Sr 4d": 0.4, "Pt 5d": 0.24, "Al 3p": 0.65}}, "ground_state": {"method": "r²SCAN", "program": "our DFT code", "energy_above_hull_meV_per_atom": 0, "magnetic_order": "none"}, "notes_on_the_results": {"notes": ["Within 1.5 eV of the Fermi level the density of states, per eV and atom and averaged over about 0.1 eV, is highest (0.46) at +0.15 eV. Within 1.5 eV of the Fermi level it is lowest (0.28) at −1.35 eV."]}, "run_times": {"this_property": ["Our DFT code, r²SCAN single point with density of states, 2 runs (6 atoms, 405 k-points, 2,601-point k-mesh for the density of states): 9 s each on 16 vCPUs (AMD EPYC).", "Of these, the runs added for the analysis of the shells (methods run: r²SCAN) used 2.4 vCPU-minutes.", "Of these, the runs added for the analysis of the Fermi level (methods run: r²SCAN) used 2.4 vCPU-minutes.", "A calculation may also rest on runs that weren't added for it."]}}